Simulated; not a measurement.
{"step": "Ti(NH3)I4* → Ti(NH2)I4* + H*", "face": "TiN(100)", "about": "Part of a network of reactions for the thermal atomic layer deposition of TiN on itself. The slab was cut from the crystal at rev-vdW-DF2's lattice (a = 4.230 Å), and is 6.4 Å thick, with its lowest 50% of atoms held and N and Ti outermost. In rev-vdW-DF2 it had the lowest surface energy of 6 endings with the film's own formula, of 6 low-index faces that aren't polar, each in its smallest cell. In rev-vdW-DF2's tests of this slab with Cl, CO and an adatom, a finer k-mesh than the energies' moved an energy of adsorption by up to 0.03 eV (1.4%), a wider cell (where the site was the same) by 0.010 eV (0.5%), and more held layers by 0.12 eV (6.2%), where the percentages are of those energies' mean size. Its low work function can bring the program's warning of density in the vacuum, but 7.5 Å more vacuum moved the energies of NH₃, NH₂ and Br by under 0.001 eV (0.1% of their binding). Vibrations are taken on a rigid slab, so by the reduced mass the stretch of a bond to one of its N, other than H's, can be a quarter or more too low.", "method": "Plane-wave PAW DFT in our DFT code. rev-vdW-DF2 made the structures and vibrations, from starts that learned potentials proposed, and r²SCAN+rVV10, optB88-vdW and RPBE are single points on those structures. optB88-vdW is close kin to rev-vdW-DF2, so their agreement shows little, and RPBE has no dispersion, so it binds large fragments too weakly. A star marks what is adsorbed. Each fragment is alone in its cell on a clean face, where a film that grows is crowded and rough. Energies are electronic, with no zero-point energy unless they say so. The slab is Ti48N48, with its lowest 48 atoms held, in a cell of 1.07 nm² by 25 Å, with a dipole correction. Its k-mesh is 2×2 shifted for structures and 3×3 for energies, which are extrapolated from a Gaussian smearing of 0.2 eV. Each energy had a search for lower electronic states. rev-vdW-DF2's also tested for a magnet, and the other methods have spin only where it found one. Wavenumbers are with the slab held still, so by the reduced mass the stretch of a bond to one of its atoms is too low, by up to about half where that atom is much the lighter. Reactants and products are each at their lowest found, and apart, from runs that aren't among those timed here. Atoms count as bonded within 1.22 times the sum of their covalent radii plus 0.1 Å, and hollows of different stacking aren't told apart.", "search": "The learned potential PET-MAD began 18 scans and 40 guesses with the bonds half made, and refined the lowest, which it also tried at 24 other places. Another learned potential climbed from 32 copies of the lowest tops. DFT tried 2 of the lowest paths, and a lower one may exist. Moves between sites and conformers are taken to be faster than the step. One calculator jumped between all these structures, which is the likely cause of any warning on its trajectory's energy.", "known_errors": ["Against 15 barriers of small molecules on Ru, Rh, Ir and NiAl, derived from measurements (three are those of functionals that match molecular beams, one of them RPBE), the mean absolute error was 0.41 eV (46% of the mean size) in rev-vdW-DF2, 0.50 (55%) in r²SCAN+rVV10, 0.35 (39%) in optB88-vdW and 0.16 (18%) in RPBE. On average rev-vdW-DF2 put the 7 from the gas 0.56 eV (77%) too low, the 5 splittings on the surface 0.29 eV (31%) too low and the 3 recombinations 0.28 eV (22%) too high. In rev-vdW-DF2, 29 differences between them of over 0.2 eV (0.87 on average) were 58% off, and 86% had the right sign. So rev-vdW-DF2 missed our pass mark (0.2 eV and 25%, with differences under 50% off and 85% right in sign). RPBE met it. Trends between faces are barely tested. No measured case had a halogen, a precursor or a large ligand, or was on Mo or a silicide.", "In all 26 whole reactions that were checked against tabulated enthalpies (of metal halides, carbonyls and RuO₄), all four methods put the way from the gaseous precursor to the film too far uphill, by a mean 1.6 to 1.9 eV a molecule (47% to 57% of the mean size). Their spread doesn't show this error, and how it's shared among the steps is unknown.", "A random 162 steps were searched again on PET-MAD alone, about three times as hard and from another seed. In rev-vdW-DF2 its top was over 0.1 eV lower (about 14% of a typical barrier) in 24, and that much higher in 11. Only 10 of the lower ones were converged saddles that lead to the products, and those were at most 0.5 eV lower.", "As a test of the program alone, VASP made r²SCAN+rVV10 single points on the same structures for 1099 steps of smaller fragments without spin. Its barriers differed from our DFT code's by a mean 0.004 eV (0.6% of their mean size), and by at most 0.03."], "outcome": "The top is a saddle that was converged on DFT's forces, with a negative curvature along its mode. DFT relaxations from its two sides gave the structures before and after it. Those could stop at 0.05 eV/Å, so either may be a shelf and no true minimum.", "top_above_the_reactants_eV": {"rev-vdW-DF2": 1.57, "r²SCAN+rVV10": 1.76, "optB88-vdW": 1.64, "RPBE": 1.64, "range": "0.19 eV, 11% of their mean size (0.19 eV without RPBE)"}, "reaction_energy_eV": {"rev-vdW-DF2": 0.78, "r²SCAN+rVV10": 0.8, "optB88-vdW": 0.69, "RPBE": 0.73, "range": "0.11 eV, 15% of their mean size (0.11 eV without RPBE)", "signs": "agree"}, "rates": {"about": "By transition-state theory, at kT/h over the highest in free energy of the top and the two sides, with no tunnelling, diffusion or count of equivalent paths. Where two fragments meet, a constant is per site, and is to be multiplied by both coverages. The adsorbate's atoms vibrate harmonically on a rigid slab, with imaginary modes and those under 50 cm⁻¹ raised to that, which understates the entropy of what is loosely bound.", "°C": [200, 300, 400], "forward": {"rev-vdW-DF2_zero_point_change_to_the_top_eV": -0.16, "rev-vdW-DF2_prefactor_over_the_top_at_300_°C_per_s": "1.0e+12", "log10_rate_constant_per_s": {"rev-vdW-DF2": [-3.0, -0.4, 1.5], "r²SCAN+rVV10": [-5.0, -2.1, 0.0], "optB88-vdW": [-3.8, -1.1, 0.9], "RPBE": [-3.7, -1.0, 0.9], "range": [2.0, 1.7, 1.5], "range_without_RPBE": [2.0, 1.7, 1.5]}}, "backward": {"rev-vdW-DF2_zero_point_change_to_the_top_eV": 0.02, "rev-vdW-DF2_prefactor_over_the_top_at_300_°C_per_s": "5.4e+12", "log10_rate_constant_per_s": {"rev-vdW-DF2": [4.1, 5.6, 6.7], "r²SCAN+rVV10": [2.2, 4.1, 5.4], "optB88-vdW": [2.4, 4.2, 5.4], "RPBE": [2.8, 4.6, 5.8], "range": [1.9, 1.5, 1.3], "range_without_RPBE": [1.9, 1.5, 1.3]}}}, "in_rev-vdW-DF2": {"apart": {"Ti(NH3)I4*": "Ti to 1 N and 4 Ti; I to 1 Ti (×4)", "Ti(NH2)I4*": "Ti to 1 N and 4 Ti; I to 1 Ti (×3); N to 1 Ti", "H*": "H to 1 Ti"}, "along_the_path": {"before": {"eV_against_the_top_on_the_structures_mesh": -0.57, "parting_N6–H7_Å": 1.04, "bonded": "Ti to 1 N and 4 Ti; I to 1 Ti (×3); N to 1 Ti"}, "top": {"eV_against_the_top_on_the_structures_mesh": 0.0, "parting_N6–H7_Å": 1.39, "bonded": "Ti to 1 N and 4 Ti; I to 1 Ti (×3); N to 1 Ti; H to 1 N and 1 Ti"}, "after": {"eV_against_the_top_on_the_structures_mesh": -0.43, "parting_N6–H7_Å": 2.19, "bonded": "Ti to 1 N and 4 Ti; I to 1 Ti (×3); N to 1 Ti; H to 1 N"}}, "at_the_top": {"bonds_to_the_slab_Å": {"Ti1–N(s)": [2.13], "Ti1–Ti(s)": [2.96, 3.17, 3.17, 3.28], "I2–Ti(s)": [2.84], "I4–Ti(s)": [2.82], "I5–Ti(s)": [2.82], "N6–Ti(s)": [2.2], "H7–N(s)": [1.32], "H7–Ti(s)": [1.97]}, "own_bonds_Å": {"Ti1–I2": 2.82, "Ti1–I3": 2.85, "Ti1–I4": 2.79, "Ti1–I5": 2.79, "Ti1–N6": 2.27, "N6–H8": 1.03, "N6–H9": 1.03}, "bader_charge_e": -0.62, "bader_charges_e": {"Ti1": 1.56, "I2": -0.53, "I3": -0.55, "I4": -0.5, "I5": -0.5, "N6": -1.26, "H7": 0.41, "H8": 0.38, "H9": 0.38}, "work_function_eV": {"clean": 3.17, "with_it": 5.22}, "d_band_centre_of_the_bonded_atoms_when_clean_eV": 0.79, "moment_of_the_cell_μB": 0.19, "largest_move_of_a_slab_atom_Å": 0.18, "wavenumbers_cm-1": "1421i 31 37 39 40 64 80 81 85 101 105 114 116 163 186 218 225 393 440 514 681 800 1262 1461 1518 3319 3392", "structure_Å": "Ti1 0.00 0.00 2.27; I2 0.55 -2.71 2.82; I3 -0.12 0.59 5.05; I4 -2.70 -0.55 2.72; I5 2.70 0.53 2.72; N6 -0.44 2.22 2.10; H7 -0.65 3.27 1.21; H8 0.32 2.57 2.69; H9 -1.29 2.25 2.68; Ti(s) -0.36 1.79 -0.06; Ti(s) 2.18 0.18 -0.02; Ti(s) -2.08 -0.67 -0.02; Ti(s) 0.45 -2.34 0.01; N(s) 0.05 -0.24 0.16; N(s) -0.79 3.93 0.08"}}, "run_times": ["a search for a fragment's poses with the learned potential PET-MAD (105 atoms): 511 s on 16 vCPUs (AMD EPYC).", "a search for a step's saddles with the learned potential PET-MAD (105 atoms): 1,293 s on 16 vCPUs (AMD EPYC).", "rev-vdW-DF2 search for a saddle and its ends in our DFT code, with the learned potential PET-MAD choosing the steps (105 atoms): 1,272 s on 16 vCPUs (Intel Xeon).", "rev-vdW-DF2 relaxation of a slab in our DFT code (96 atoms): 72 s on 16 vCPUs (Intel Xeon).", "rev-vdW-DF2 single point on a slab in our DFT code, with a search for lower electronic states, 2 runs (96 atoms): 53 to 339 s each on 16 vCPUs (AMD EPYC, Intel Xeon).", "r²SCAN+rVV10 single point on a slab in our DFT code, with a search for lower electronic states (96 atoms): 141 s on 16 vCPUs (AMD EPYC).", "optB88-vdW single point on a slab in our DFT code, with a search for lower electronic states (96 atoms): 53 s on 16 vCPUs (AMD EPYC).", "RPBE single point on a slab in our DFT code, with a search for lower electronic states (96 atoms): 125 s on 16 vCPUs (Intel Xeon).", "searches for saddles and their ends with a learned potential, and not DFT (105 atoms): 26 s on one shared H100.", "rev-vdW-DF2 single point on a slab in our DFT code, with a search for lower electronic states (105 atoms): 447 s on 32 vCPUs (Intel Xeon).", "r²SCAN+rVV10 single point on a slab in our DFT code, with a search for lower electronic states (105 atoms): 414 s on 32 vCPUs (Intel Xeon).", "optB88-vdW single point on a slab in our DFT code, with a search for lower electronic states (105 atoms): 258 s on 32 vCPUs (Intel Xeon).", "RPBE single point on a slab in our DFT code, with a search for lower electronic states (105 atoms): 360 s on 32 vCPUs (Intel Xeon).", "rev-vdW-DF2 force constants of an adsorbate by finite differences in our DFT code, 2 runs (105 atoms): 1,128 to 1,974 s each on 16 vCPUs (Intel Xeon)."]}